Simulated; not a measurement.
{"formula": "K2Ca(CO3)2", "space_group": "R-3m", "property": "the elastic constants, and the bulk, shear and Young's moduli", "method": {"name": "small strains, starting from the crystal as relaxed in optB88-vdW", "program": "VASP 6.6.1", "run_in": "optB88-vdW", "as_run": ["VASP strained the relaxed crystal, in optB88-vdW."], "by_quantity": ["bulk modulus: optB88-vdW, Hill's mean"], "in_general": "The cell is strained slightly along each independent direction, its atoms are relaxed, and the elastic constants are read from the stresses, in the ground state's own method and magnetic order. The moduli are Hill's means for a dense polycrystal at 0 K. They say how a perfect crystal gives at first, and nothing of when it yields or breaks. Our DFT code, VASP or ABINIT gives the forces and stresses, and our own scripts fit the constants to them. Outside our DFT code they also relax the atoms, and they correct VASP's stress for its cutoff."}, "notes": ["VASP strained the relaxed crystal, in optB88-vdW."], "caution": "Some of these results are doubtful; see the notes after them.", "structure": {"cell": {"a": 5.401, "c": 17.817}, "sites": [["K", "6c", 0, 0, 0.2098], ["Ca", "3a", 0, 0, 0], ["C", "6c", 0, 0, 0.4126], ["O", "18h", 0.1387, 0.8613, 0.5869]], "relaxed_in": "optB88-vdW", "starting_structure": "a measured one from the Crystallography Open Database"}, "values": {"bulk_modulus_in_GPa": 54, "shear_modulus_in_GPa": 23, "Young's_modulus_in_GPa": 61}, "notes_on_the_results": {"notes": ["Elastic constants in GPa (atoms relaxed under strains of about 1%, x along a and y in the plane of a and b): C₁₁ = 131, C₁₂ = 43.7, C₁₃ = 33.6, C₃₃ = 55.5, C₄₄ = 12.5, C₁₄ = −4.6.", "A polycrystal, by Hill's mean: bulk modulus 54.5 GPa, shear modulus 23.2 GPa, Young's modulus 61.0 GPa, Poisson's ratio 0.31. The crystal is so anisotropic that the mean is only a rough guide, since Reuss's and Voigt's bounds put the shear modulus between 19.0 and 27.4 GPa."]}, "run_times": {"this_calculation": ["The learned potential PET-OMat, finite-difference Hessian to precondition DFT's relaxation, 5 runs (11 atoms): 9 to 13 s each on 4 vCPUs (AMD EPYC), summing to 57 s.", "VASP, optB88-vdW relaxation in a fixed cell for the elastic constants, 5 runs (11 atoms, 162 k-points): from 84 s (2 steps) to 4.4 min (4 steps) on 16 vCPUs, summing to 17 min.", "Together these used 4.6 vCPU-hours."]}}